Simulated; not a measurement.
{"fragment": "C2", "formula": "C2", "covered_by": "O*, 21 in the cell, or 18.9 a nm²", "face": "Mo(321)", "about": "Part of a network of reactions for the thermal atomic layer deposition of Mo on itself. The slab was cut from the crystal at rev-vdW-DF2's lattice (a = 3.149 Å), and is 8.2 Å thick, with its lowest 45% of atoms held. It has narrow (110) terraces, between close-packed steps. In rev-vdW-DF2's tests of this slab with Cl, CO and an adatom, a finer k-mesh than the energies' moved an energy of adsorption by up to 0.02 eV (0.9%), a wider cell (where the site was the same) by 0.010 eV (0.5%), and more held layers by 0.007 eV (0.4%), where the percentages are of those energies' mean size.", "method": "Plane-wave PAW DFT in our DFT code. rev-vdW-DF2 made the structures and vibrations, from starts that learned potentials proposed, and r²SCAN+rVV10, optB88-vdW and RPBE are single points on those structures. optB88-vdW is close kin to rev-vdW-DF2, so their agreement shows little. RPBE has no dispersion, so it binds large fragments too weakly, to the slab and to each other. A star marks what is adsorbed. Energies are electronic, with no zero-point energy unless they say so. PET-MAD ran with D3 dispersion. The slab is Mo66, with its lowest 30 atoms held, in a cell of 1.11 nm² by 25 Å, with a dipole correction. Its k-mesh is 2×2 shifted for structures and 3×3 for energies, which are extrapolated from a Gaussian smearing of 0.2 eV. Each energy had a search for lower electronic states. rev-vdW-DF2's also tested for a magnet, and the other methods have spin only where it found one. In a bond or a structure the slab's atoms are marked (s) and the layer's (l), and z is from the slab's highest atom under the layer alone. Atoms count as bonded within 1.22 times the sum of their covalent radii plus 0.1 Å, and hollows of different stacking aren't told apart. Wavenumbers are with the slab held still, so by the reduced mass the stretch of a bond to one of its atoms is too low, by up to about half where that atom is much the lighter. The layer is held still too, so the stretch of a heavy atom's bond to one of its light atoms can be several times too low. The layer's copies are spectators, and whatever the equation names is added to them. Every structure has that same count, which stay whole on the slab but are arranged anew, and its energy is taken against the layer alone, as its own search arranged it, which needn't be the lowest way. What is added can squeeze the spectators into the rest of a small cell, which can cost more than on a wide face at this coverage. Only a metal atom that is added, bare or in a complex, may bond to spectators, and not if one of its ligands is their like. Any other bond to one counts as another species, and so as another step. Whether such a layer would form, or last at a process's temperature, isn't tested here.", "the_layer_alone_in_rev-vdW-DF2": {"copies_by_their_bonds": {"O to 3 Mo": 8, "O to 2 Mo": 6, "O to 4 Mo": 4, "O to 6 Mo": 2, "O to 5 Mo": 1}, "copies_under_a_slab_atom": 5, "it_rebuilds_the_face": "It moves atoms of the slab by up to about 1.4 Å."}, "known_errors": ["Against 9 binding energies of H, O and small molecules on Ru, Rh and Ir, derived from measurements, the mean absolute error was 0.33 eV (29% of the mean size) in rev-vdW-DF2, 0.49 (43%) in r²SCAN+rVV10, 0.33 (29%) in optB88-vdW and 0.29 (25%) in RPBE. In rev-vdW-DF2, all of them were too strong. RPBE's error is mostly that of NH₃ and two alkanes, which it binds too weakly or not at all. In rev-vdW-DF2, 7 differences between them of over 0.2 eV (0.61 on average) were 25% off, and 100% had the right sign. So rev-vdW-DF2 missed our pass mark (0.2 eV and 25%, with differences under 50% off and 85% right in sign). Trends between faces are barely tested. No measured case had a halogen, a precursor or a large ligand, or was on Mo or a compound.", "No measured case had B, Si, P, a bare cluster or a C–C scission, and the error in an energy of formation grows with each atom.", "That check is of clean faces. Among spectators only two values were checked, water's binding among O on Ru and CO's barrier to burning among O on Rh (with 0.44 of a layer, against the measured 0.5), and the mean absolute error was 0.18 eV (20% of the mean size) in rev-vdW-DF2, 0.33 (37%) in r²SCAN+rVV10, 0.18 (21%) in optB88-vdW and 0.27 (30%) in RPBE. These are too few for a pass.", "A lower arrangement may exist. A fragment that is no step's reactant has seldom had such a start.", "Of 161 random states and tops on covered faces, a search twice as long from another seed found one lower by over 0.1 eV for 29 (18%), by 1.12 eV at most, and only a higher one for 25. It found one for 1 of the 2 that had none.", "In 14 random cases with no spin in the narrower cells, VASP's r²SCAN+rVV10 gave the saddles' heights over their two ends within 0.008 eV of this program's on average (1.0% of their mean size), and 0.04 eV at worst."], "search": "The learned potential PET-MAD relaxed 124 starts, and then 64 changes to the lowest. Some were set aside, as two spectators came within bonding distance (39 starts); it bonded to a spectator (25 starts); one of the slab's atoms left its site (19 starts); a spectator rose out of contact with the slab (4 starts). Another learned potential relaxed the lowest again. DFT relaxed 4 of the proposed structures.", "reaction": "2 CH4(g) → C2* + 4 H2(g)", "its_energy_eV": {"covered": {"rev-vdW-DF2": 5.33, "r²SCAN+rVV10": 5.67, "optB88-vdW": 5.25, "RPBE": 6.11, "range": "0.86 eV, 15% of their mean size (0.42 eV without RPBE)", "signs": "agree"}, "clean": {"rev-vdW-DF2": 1.68, "r²SCAN+rVV10": 1.85, "optB88-vdW": 1.75, "RPBE": 2.33}}, "rise_from_the_clean_face_eV": {"rev-vdW-DF2": 3.65, "r²SCAN+rVV10": 3.82, "optB88-vdW": 3.5, "RPBE": 3.79, "range": "0.32 eV, 9% of their mean size (0.32 eV without RPBE)", "signs": "agree"}, "in_rev-vdW-DF2": {"bonded": "C to 3 Mo (×2)", "bonded_on_the_clean_face": "C to 4 Mo; C to 3 Mo", "bonds_to_the_slab_Å": {"C1–Mo(s)": [2.04, 2.15, 2.19], "C2–Mo(s)": [2.07, 2.13, 2.27]}, "own_bonds_Å": {"C1–C2": 1.34}, "bader_charge_e": -1.37, "bader_charges_e": {"C1": -0.67, "C2": -0.7}, "work_function_eV": {"the_layer_alone": 6.28, "with_it": 6.13}, "wavenumbers_cm-1": "348 420 475 537 606 1388", "to_the_nearest_spectators_Å": ["C2–O(l) 2.57", "C1–O(l) 2.61", "C2–O(l) 2.74"], "structure_Å": "C1 0.00 0.00 -1.12; C2 -1.18 -0.44 -0.66; Mo(s) -1.43 0.60 -2.66; Mo(s) 0.63 -1.27 -2.72; Mo(s) 1.50 1.24 -1.73; Mo(s) -2.21 -2.01 0.24; Mo(s) -3.09 0.40 -0.24; O(l) -2.09 1.91 -1.14; O(l) 1.02 -2.40 -1.02; O(l) -1.51 -2.95 -1.74"}, "doubts": ["Some of these results are doubtful; see the notes after them."], "notes_on_the_results": {"doubts": ["C2*, with the layer, moves an atom of the slab by about 1.57 Å, so it doesn't simply lie on the face as that was cut.", "In rev-vdW-DF2 1 of 4 starts of C2* didn't stay as they were. The lowest of those moved an atom of the surface by 2.0 Å, 0.74 eV below the given state, which may be short-lived."]}, "run_times": ["a search for a fragment's layers with the learned potential PET-MAD (92 atoms): 1,956 s on 16 vCPUs (AMD EPYC).", "anneals by molecular dynamics, and relaxations with a learned potential, and not DFT (87 atoms): 154 s on one shared H100.", "relaxations with a learned potential, and not DFT, 2 runs (87 to 89 atoms): 2 to 3 s each on one shared H100.", "rev-vdW-DF2 relaxation of a slab in our DFT code, 9 runs (87 to 89 atoms): 103 to 322 s each on 16 vCPUs (AMD EPYC, Intel Xeon).", "rev-vdW-DF2 single point on a slab in our DFT code, with a search for lower electronic states, 3 runs (87 to 89 atoms): 32 to 548 s each on 16 vCPUs (AMD EPYC, Intel Xeon).", "a search for a fragment's poses with the learned potential PET-MAD (68 atoms): 81 s on 16 vCPUs (AMD EPYC).", "a search for a fragment's poses among spectators with the learned potential PET-MAD (89 atoms): 578 s on 16 vCPUs (Intel Xeon).", "r²SCAN+rVV10 single point on a slab in our DFT code, with a search for lower electronic states, 2 runs (87 to 89 atoms): 253 to 366 s each on 16 vCPUs (AMD EPYC).", "optB88-vdW single point on a slab in our DFT code, with a search for lower electronic states, 2 runs (87 to 89 atoms): 58 to 89 s each on 16 vCPUs (AMD EPYC).", "RPBE single point on a slab in our DFT code, with a search for lower electronic states, 2 runs (87 to 89 atoms): 75 to 114 s each on 16 vCPUs (AMD EPYC, Intel Xeon).", "rev-vdW-DF2 force constants of an adsorbate by finite differences in our DFT code (89 atoms): 247 s on 16 vCPUs (AMD EPYC)."]}